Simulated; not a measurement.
{"formula": "GdThB8", "space_group": "Cmmm", "property": "Mössbauer parameters", "of": {"nucleus": "155Gd"}, "method": {"name": "r²SCAN", "program": "dft", "known_error": "In our tests its isomer shifts missed 17 measured ones by 0.02 mm/s on average, of a range of 0.7."}, "notes": ["The parameters are for atoms at rest. Velocities are for the γ ray of 86.5 keV. The coupling is eQVzz, for the ground level's tabulated quadrupole moment Q of +1270 mb (Stone, IAEA, INDC(NDS)-0833, 2021).", "The isomer shift is against a source in SmPd₃, from the density at the nucleus by a straight line that is fitted to the measured shifts of 17 sites. Thirteen of those sites are in closely related silicides, and none is in an oxide. In our tests on three metals, Vzz was 0.4 to 1.6 times the measured one.", "Spin–orbit coupling is left out, which can move the gradients at and beside Gd and Th. In our tests it moved some heavy elements' by next to nothing, and Bi's in Bi₂Se₃ by over half.", "The gradients are those of the magnetic state, whose order, uneven filling of the orbitals or slight distortion can give a site a gradient or an asymmetry that the structure's symmetry forbids.", "Where the asymmetry is near 1, the signs and Vzz's axis say little.", "The remaining notes are on the crystal's structure and ground state.", "r²SCAN can choose the wrong magnetic order in a metal."], "values": {"sites": {"Gd": {"isomer_shift_mm_per_s": 0.68, "quadrupole_coupling_mm_per_s": -2.49, "Vzz_1e21_V_per_m2": -5.65, "asymmetry": 0.93, "Vzz_axis": "along a"}}}, "structure": {"cell": {"a": 10.092, "b": 10.264, "c": 4.089}, "sites": [["Gd", "4i", 0, 0.1819, 0], ["Th", "4g", 0.3142, 0, 0], ["B", "4h", 0.0892, 0, 0.5], ["B", "4j", 0, 0.4119, 0.5], ["B", "8m", 0.25, 0.25, 0.2022], ["B", "8q", 0.1427, 0.3175, 0.5], ["B", "8q", 0.1811, 0.1437, 0.5]], "relaxed_in": "r²SCAN", "starting_structure": "a guess, made by putting other elements into another crystal's structure, and relaxing or resizing it with learned potentials"}, "ground_state": {"method": "r²SCAN", "program": "dft", "energy_above_hull_meV_per_atom": 2, "magnetic_order": "antiferromagnetic"}, "notes_on_the_results": {"notes": ["No hyperfine field is given, since in our tests at Eu and Gd its contact part was 3 to 8 times the whole measured field."]}, "run_times": {"this_property": ["r²SCAN single point with electric field gradients, 2 runs (40 atoms, spin-polarised): 43 s (120 k-points) and 78 s (240 k-points) on 16 vCPUs (Intel Xeon)."]}}